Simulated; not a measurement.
{"formula": "BaYCuS3", "space_group": "P2_1/m", "property": "elastic stiffness", "method": {"name": "r²SCAN, from the stresses under strains of about 1% with the atoms relaxed, at 0 K", "program": "dft", "known_error": "In our tests of r²SCAN on semiconductors and insulators without moments, the bulk modulus was typically 6% from the measured one (167 crystals), and the shear modulus 4%, mostly too high (57)."}, "notes": ["The constants are the independent ones, in Voigt's notation, with x along a and y in the plane of a and b.", "The first three moduli are a polycrystal's, as Hill's means of Reuss's and Voigt's bounds, and they give the sound speeds and the Debye temperature. The hydrostatic bulk modulus is a single crystal's, in the limit of zero pressure. The minimum conductivity is Cahill's estimate of what vibrations alone would carry in the same solid fully disordered, at high temperature, and isn't the crystal's.", "An elastically stable crystal can still have unstable vibrations.", "The remaining notes are on the crystal's structure and ground state.", "r²SCAN puts Cu's and Ag's filled d levels too high, so such a compound's gap is typically 0.6 to 1.1 eV too narrow, and can close."], "structure": {"cell": {"a": 8.549, "b": 3.998, "c": 8.855, "beta": 105.57}, "sites": [["Ba", "2e", 0.1936, 0.25, 0.2427], ["Y", "2e", 0.6731, 0.25, 0.1632], ["Cu", "2e", 0.083, 0.25, 0.5925], ["S", "2e", 0.1141, 0.25, 0.8621], ["S", "2e", 0.5502, 0.25, 0.8381], ["S", "2e", 0.7966, 0.25, 0.4774]], "relaxed_in": "r²SCAN", "starting_structure": "a calculated one from the Open Quantum Materials Database"}, "values": {"bulk_modulus_GPa": 57.3, "shear_modulus_GPa": 32.8, "young_modulus_GPa": 82.7, "poisson_ratio": 0.26, "elastically_stable": true, "elastic_constants_GPa": {"C11": 84.0, "C12": 38.6, "C13": 38.6, "C22": 123, "C23": 27.2, "C33": 104, "C44": 30.1, "C55": 28.4, "C66": 41.5, "C15": -4.2, "C25": -2.2, "C35": 2.2, "C46": -0.4}, "density_g_per_cm3": 4.4, "hydrostatic_bulk_modulus_GPa": 56.9, "bulk_modulus_bounds_GPa": [56.9, 57.7], "shear_modulus_bounds_GPa": [31.9, 33.7], "universal_anisotropy_index": 0.29, "bulk_over_shear_modulus": 1.75, "young_moduli_along_x_y_z_GPa": [61.9, 104, 84.4], "linear_compressibilities_along_x_y_z_per_TPa": [7.18, 4.64, 5.74], "longitudinal_sound_speed_km_per_s": 4.79, "transverse_sound_speed_km_per_s": 2.73, "mean_sound_speed_km_per_s": 3.04, "debye_temperature_K": 312, "minimum_lattice_thermal_conductivity_W_per_m_K": 0.68}, "ground_state": {"method": "r²SCAN", "program": "dft", "energy_above_hull_meV_per_atom": 35, "magnetic_order": "none"}, "notes_on_the_results": {"notes": ["The remaining notes are on the crystal's structure and ground state.", "The crystal lies 35 meV per atom above another structure of this formula, one from the Materials Project in space group Cmcm."]}, "run_times": {"this_property": ["r²SCAN relaxation in a fixed cell for the elastic constants, 9 runs (12 atoms, 180 k-points): from 13 s (1 step) to 62 s (4 steps) on 16 vCPUs, summing to 4.6 min."]}}